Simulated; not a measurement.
{"formula": "PtSnO4", "space_group": "P2/m", "property": "band gap under pressure", "method": {"name": "r²SCAN, from cells of slightly less and more volume with the shape and atoms relaxed, at 0 K", "program": "dft", "known_error": "In our tests of r²SCAN on nine mostly stiff crystals without moments, the gap's dE/d ln V was on average 1.0 eV from the measured one and its dE/dP 7 meV per GPa, though a soft crystal's error per GPa can be many times that."}, "notes": ["The slopes leave out spin–orbit coupling, which can change them."], "caution": "Some of these results are doubtful; see the notes after them.", "structure": {"cell": {"a": 4.622, "b": 3.197, "c": 4.666, "beta": 90.5}, "sites": [["Pt", "1a", 0, 0, 0], ["Sn", "1h", 0.5, 0.5, 0.5], ["O", "2m", 0.2951, 0, 0.3141], ["O", "2n", 0.1977, 0.5, 0.8252]], "relaxed_in": "r²SCAN", "starting_structure": "a calculated one from the Open Quantum Materials Database"}, "values": {"gap_slope_with_pressure_meV_per_GPa": 74.7, "gap_slope_with_log_volume_eV": -15.4, "least_direct_gap_slope_with_log_volume_eV": null, "hydrostatic_bulk_modulus_GPa": 206}, "ground_state": {"method": "r²SCAN", "program": "dft", "energy_above_hull_meV_per_atom": 27, "band_gap_eV": 0.38, "band_gap_with_spin_orbit_eV": 0.52, "magnetic_order": "none"}, "notes_on_the_results": {"notes": ["With 1% less and more volume (steps of 0.01 in ln V), and the shape and atoms relaxed, the pressure changes by +2.06 and −2.06 GPa, which is a bulk modulus of 206 GPa. Each 1% of volume changes a by 0.66%, b by 0.21% and c by 0.13%, and the angles too.", "The r²SCAN gap changes by +148 meV when squeezed and by −159 meV when stretched, so dE/d ln V is −15.35 eV and dE/dP is 74.7 meV per GPa.", "The least direct gap changes by +214 meV when squeezed and by −237 meV when stretched. Those make no single slope. The squeezed side alone gives a dE/d ln V of −21.41 eV and the stretched side −23.69, and neither counts as a result.", "The remaining notes are on the crystal's structure and ground state.", "In r²SCAN, a gap as narrow as this crystal's is often half the real one, or less."]}, "run_times": {"this_property": ["r²SCAN relaxation in a fixed cell, 9 runs (6 atoms, 512 k-points): from 4 s (1 step) to 15 s (4 steps) on 16 vCPUs, summing to 67 s.", "r²SCAN single point with band energies, 3 runs (6 atoms): from 12 s (300 k-points, bands at 114 k-points) to 18 s (320 k-points, bands at 117 k-points) on 4 vCPUs (Intel Xeon), summing to 47 s.", "Together these used 21 vCPU-minutes."]}}